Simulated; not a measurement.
{"property": "core-level binding energies and their shifts (XPS)", "surface": "bare W(110)", "species": "HBr (hydrogen bromide), after a reaction on the surface. It is split into Br (bonded to the surface's W) and H (bonded to the surface's W). Within the adsorbate 1 Br–H bond opened.", "structure_from": "r²SCAN+rVV10 in our DFT code relaxed it, after a search with a learned potential. That search was for the whole adsorbate and met this product on the way, so other products may lie lower, and the barrier to it wasn't calculated. In that functional it lies at -3.29 eV from the clean slab and the free adsorbate.", "series": ["Core levels of the products of the adsorption of the hydrides of Ge, As, Se and Br on bare W(110), changing the element", "Core levels of the products of the adsorption of the hydrogen halides on bare W(110), changing the halogen", "Core levels of the products of the adsorption of HBr on the close-packed faces of bare metals, changing the metal", "Core levels of the products of the adsorption of HBr on the metals, nitrides and oxides that meet in selective deposition, changing the surface"], "slab": "The slab was cut from the bulk crystal, with 4 atomic layers. The lowest 2 are held at the bulk's places. Here its cell has 64 W, Br and H in all, on 1.13 nm², which makes 0.88 of the added species per nm².", "definition": "A binding energy is the energy that takes one electron out of that atom's core shell, with the other electrons relaxed and the nuclei held, as in the main line of an X-ray photoelectron spectrum (XPS). It counts from the Fermi level. For a shift from a gas, the clean face's work function is added. A shift is this line less the other, so that a positive one is a higher binding energy. Its initial-state part is the change in the depth of the shell's Kohn–Sham level without a hole, and its final-state part is the rest, which is negative where the hole is better screened. Satellites, multiplets and vibrations are left out.", "method": "Plane-wave PAW DFT in VASP 6.6.1, in r²SCAN, RPBE and PBEsol, all on that one structure, with a cutoff of 450 eV, real-space projectors, Gaussian smearing of 0.15 eV, a Γ-centred 3×3 mesh, and the Coulomb kernel cut off across the vacuum. The PAW files are W_sv_GW, Br_GW and H. Each energy is the difference of two self-consistent total energies, with and without the hole (ΔSCF). The hole is spherical and has no spin, and the rest of the core is frozen. The runs have no spin. The electron goes to the Fermi level. Our own classical correction, for a charge and its mirror image with the calculated dipole, takes out the repulsion of the hole's periodic images. Charges are Bader's, from critic2, and count the hole's own. They're only a rough guide to a shift, since a hole makes its atom's basin swell, and the border between two atoms of one element moves easily. So a species' gain of Bader electrons overstates what the hole draws from the slab, most of all where its atom is bonded to the surface. A bond here is a distance within about 0.4 Å of the sum of two covalent radii.", "scale": "The calculation gives only differences, so each functional is made to match one measured line of each element, which no shift depends on: Br 3d5/2 at 77.36 eV in HBr gas (as given by Beach, 1985); W 4f7/2 at 31.4 eV from the Fermi level in tungsten (as given by the X-Ray Data Booklet).", "known_errors": "Our lab check was on faces of metals, clean and with atoms or small molecules. r²SCAN missed 19 measured shifts of the substrate's own top atoms by 0.07 eV on average, or 20% of their mean size (RPBE by 0.06 eV and PBEsol by 0.06 eV), and by 0.1 at most, and had the right sign in 15 of the 15 of 0.2 eV or more. It missed 34 binding energies by 0.20 eV on average, or 0.05% (RPBE by 0.26 eV and PBEsol by 0.27 eV), and by 0.7 at most. In a change of those from one species or surface to another it missed by 0.29 eV, or 23% of the changes' mean size. That met our own marks. It had no case like this one, with such a species on this sort of substrate, so these values' errors may be larger. On the molecules by which we chose the PAW files, r²SCAN's shifts differed on average from those of all-electron PySCF, whose whole core relaxes, by 0.08 eV for Br (3%; 4 molecules; 0.01 eV in the final-state part alone) and 0.07 eV for W (1%; 4 molecules; 0.03 eV in the final-state part alone). In tests on Al, Cu or Ru, a line moved by 0.02 eV on average and 0.07 at most with the holes twice as far apart, at the same coverage (6 holes, in PBEsol); by 0.01 eV on average and 0.02 at most with a finer k-mesh (6 holes, in PBEsol); by 0.04 eV on average and 0.14 at most with a cutoff of 600 eV and exact projectors (6 holes, in r²SCAN). At the top of a tall species the holes' distance moved one by 0.11 eV. No thicker slab of a metal was tested. No shift of a surface species from a free molecule was checked against measurements, and such a one also has the error of the face's vacuum level. The lines are for this coverage, and include the field of the species in the other cells. In three PBEsol tests outside metals, a quarter of the coverage moved a line by 0.14 to 0.37 eV, or 14 to 27% of the species' change to the vacuum level. A line also depends on its structure: bonds 0.02 Å shorter moved one molecule's Hf 4f by 0.22 eV.", "substrate": {"about": "Its own lines are of a hole in a supercell of 64 atoms of the bulk crystal, at the slab's calculated lattice. The scales' crystals have lattices of their own, so even a pure metal's line can differ a little from the one that sets its scale.", "binding_energy_eV": {"W 4f7/2": {"r²SCAN": 31.39, "RPBE": 31.39, "PBEsol": 31.39}}, "clean_face's_work_function_eV": {"r²SCAN": 4.92, "RPBE": 4.68, "PBEsol": 4.92}, "work_function_with_the_species_in_r²SCAN_eV": 4.69}, "lines": [{"line": "Br 3d5/2", "atom": "Br1", "which_is": "Br, bonded to 3 W of the surface", "atoms_like_it_with_itself": 1, "bond_lengths_ang": {"surface W": [2.65, 2.7, 2.72]}, "height_over_the_clean_face's_outermost_heavy_atom_ang": 2.1, "binding_energy_eV": {"r²SCAN": 69.86, "RPBE": 69.94, "PBEsol": 69.92}, "shifts": [{"from": "free HBr's Br bonded to H", "eV": {"r²SCAN": -2.58, "RPBE": -2.74, "PBEsol": -2.52}, "initial-state_part_in_r²SCAN_eV": 1.43, "final-state_part_in_r²SCAN_eV": -4.01}], "in_r²SCAN": {"bader_charge_without_and_with_the_hole_e": [-0.53, -0.06], "species'_gain_of_bader_electrons_with_the_hole": 0.54, "correction_for_the_hole's_images_already_included_eV": -0.01}}, {"line": "W 4f7/2", "atom": "W2", "which_is": "surface W bonded to H and 10 W, and to Br of the species", "atoms_like_it_with_itself": 1, "bond_lengths_ang": {"H": [2.05], "W": "2.69 to 3.20", "species Br": [2.65]}, "height_over_the_clean_face's_outermost_heavy_atom_ang": 0.1, "binding_energy_eV": {"r²SCAN": 31.37, "RPBE": 31.36, "PBEsol": 31.37}, "shifts": [{"from": "the substrate's own line", "eV": {"r²SCAN": -0.02, "RPBE": -0.03, "PBEsol": -0.02}, "initial-state_part_in_r²SCAN_eV": 0.14, "final-state_part_in_r²SCAN_eV": -0.16}], "in_r²SCAN": {"bader_charge_without_and_with_the_hole_e": [0.24, -0.33], "correction_for_the_hole's_images_already_included_eV": 0.0}}, {"line": "W 4f7/2", "atom": "W3", "which_is": "surface W bonded to H and 10 W", "atoms_like_it_with_itself": 2, "bond_lengths_ang": {"H": [1.9], "W": "2.69 to 3.17"}, "height_over_the_clean_face's_outermost_heavy_atom_ang": 0.0, "binding_energy_eV": {"r²SCAN": 31.2, "RPBE": 31.21, "PBEsol": 31.21}, "shifts": [{"from": "the substrate's own line", "eV": {"r²SCAN": -0.19, "RPBE": -0.19, "PBEsol": -0.18}, "initial-state_part_in_r²SCAN_eV": -0.06, "final-state_part_in_r²SCAN_eV": -0.13}], "in_r²SCAN": {"bader_charge_without_and_with_the_hole_e": [0.14, -0.45], "range_of_the_like_atoms'_initial-state_shifts_from_this_one_eV": [0.0, 0.06], "correction_for_the_hole's_images_already_included_eV": 0.0}}, {"line": "W 4f7/2", "atom": "W4", "which_is": "surface W bonded to 10 W, and to Br of the species", "atoms_like_it_with_itself": 2, "bond_lengths_ang": {"W": "2.68 to 3.20", "species Br": [2.72]}, "height_over_the_clean_face's_outermost_heavy_atom_ang": 0.0, "binding_energy_eV": {"r²SCAN": 31.21, "RPBE": 31.21, "PBEsol": 31.23}, "shifts": [{"from": "the substrate's own line", "eV": {"r²SCAN": -0.18, "RPBE": -0.18, "PBEsol": -0.16}, "initial-state_part_in_r²SCAN_eV": 0.02, "final-state_part_in_r²SCAN_eV": -0.2}], "in_r²SCAN": {"bader_charge_without_and_with_the_hole_e": [0.09, -0.48], "correction_for_the_hole's_images_already_included_eV": 0.0}}], "agreement_of_the_functionals": {"shifts_whose_sign_they_agree_on": 3, "shifts_whose_sign_they_disagree_on": 0, "other_shifts_within_0.1_eV_of_zero_in_one_or_more": 1, "their_mean_span": "0.06 eV, or 8% of the shifts' mean size"}, "clean_face's_top_atoms'_binding_energies_in_r²SCAN_eV": ["W bonded to 10 W, 0.0 Å deep: 31.16", "W bonded to 14 W, 2.2 Å deep: 31.40"], "structure": {"about": "In Å, with z along the outward normal. The atoms with lines are numbered, and the rest of the species and the slab's nearest atoms follow.", "cell_ang": [[10.951, 0.0, 0.0], [-3.65, 10.325, 0.0], [0.0, 0.0, 19.0]], "atoms": ["Br1 0.00 0.00 0.00", "W2 -1.37 0.96 -2.05", "W3 -2.25 3.54 -2.10", "W4 1.47 0.93 -2.09", "H -0.97 2.67 -1.00", "W 4.15 0.94 -2.11", "W -3.15 2.23 -4.27", "W -1.33 4.81 -4.28", "W -4.06 0.94 -2.12", "W 0.50 -0.35 -4.26", "W 2.34 2.24 -4.28", "W -0.40 -1.66 -2.09", "W -2.23 -0.35 -4.27", "W -0.41 2.23 -4.26", "W -3.14 6.11 -2.12", "W -4.97 3.52 -2.12", "W 2.37 -1.67 -2.11", "W 0.52 3.54 -2.11", "W 3.24 -0.34 -4.27", "W -4.06 4.82 -4.28", "W 3.24 3.52 -2.12", "W -0.42 6.11 -2.12", "W -3.16 -1.63 -2.13"]}, "run_times": ["the ground state of a slab in VASP, in PBEsol and then RPBE and then r²SCAN (66 atoms): 4,008 s on 16 vCPUs (AMD EPYC).", "a core hole of a slab in VASP, in PBEsol and then RPBE and then r²SCAN, 4 runs (66 atoms): 5,694 to 9,693 s each on 16 vCPUs (AMD EPYC, Intel Xeon)."]}